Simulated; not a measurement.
{"formula": "Ba5Ti2As6", "space_group": "Pbam", "property": "effective masses", "method": {"name": "r²SCAN+rVV10 without spin–orbit coupling or phonons, as the bare bands' conductivity masses, averaged over each edge's carriers at 300 K", "program": "The DFT code and BoltzTraP2 26.3.1", "known_error": "In our tests against HSE06 with spin–orbit coupling, r²SCAN's mean masses were 8% off for the electrons of 12 semiconductors and 13% off for the holes of nine, which were mostly too light."}, "notes": ["A carrier's mass is the harmonic mean over directions.", "The distance to the next band is the least at one k-point, among the states within 0.1 eV of the edge.", "Coordinates of k are in the reciprocal axes of the conventional cell."], "caution": "The crystal's structure or ground state is in some doubt; see the notes after the results.", "values": {"electron_mass_mₑ": 1.2, "electron_masses_by_direction_mₑ": {"along a": 0.66, "along c": 1.0, "along b": 11}, "electron_density_of_states_mass_mₑ": 1.9, "effective_density_of_conduction_states_at_300_K_per_cm3": 6.3e+19, "conduction_bottom_at": "zone-boundary point k = (0, 0, 0.5)", "distance_to_the_next_conduction_band_eV": 0.0, "hole_mass_mₑ": 1.1, "hole_masses_by_direction_mₑ": {"along a": 0.65, "along b": 1.1, "along c": 3.8}, "hole_density_of_states_mass_mₑ": 1.7, "effective_density_of_valence_states_at_300_K_per_cm3": 5.6e+19, "valence_top_at": "Γ", "distance_to_the_next_valence_band_eV": 0.11}, "structure": {"cell": {"a": 12.663, "b": 14.976, "c": 4.363}, "sites": [["Ba", "2a", 0, 0, 0], ["Ba", "4g", 0.0764, 0.2462, 0], ["Ba", "4g", 0.1629, 0.4995, 0], ["Ti", "4h", 0.1761, 0.7103, 0.5], ["As", "4g", 0.1746, 0.8026, 0], ["As", "4h", 0.0195, 0.6193, 0.5], ["As", "4h", 0.1731, 0.1006, 0.5]], "relaxed_in": "r²SCAN+rVV10", "starting_structure": "a calculated one from the Alexandria database"}, "ground_state": {"method": "r²SCAN+rVV10", "program": "dft", "energy_above_hull_meV_per_atom": 78, "magnetic_order": "none"}, "notes_on_the_results": {"notes": ["The remaining notes are on the crystal's structure and ground state.", "At its size, the gap in r²SCAN+rVV10 is typically 20 to 40% too narrow, by our tests, and can be under half the real one."]}, "run_times": {"this_property": ["r²SCAN+rVV10 single point with band energies, 7 runs (26 atoms, 32 k-points): from 20 s (bands at 2 k-points) to 2.9 min (bands at 320 k-points) on 16 vCPUs (Intel Xeon), summing to 11 min.", "BoltzTraP2, band interpolation and Boltzmann transport (26 atoms, 11 bands, 487 irreducible k-points): 12 s on 4 vCPUs (AMD EPYC).", "Together these used 2.8 vCPU-hours."]}}